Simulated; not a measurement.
{"formula": "CoCr3(PO4)4", "space_group": "Pm", "property": "spontaneous polarisation and its reversal", "method": {"name": "r²SCAN+U (U = 2.3 eV on Co and 1 eV on Cr), with a search for a non-polar structure from which the Berry phase could be followed, at 0 K", "program": "The DFT code, with our own scripts for that search", "known_error": "The error of these figures isn't known, since our tests against measurement counted no such run."}, "notes": ["Of two far references that were found, DFT was given only the one that a learned potential, PET-OMat, chose after relaxing each itself. No value here is the potential's.", "References were sought only in the crystal's primitive cell. An antipolar order that needs a larger cell wasn't tried, and could lie far lower, even below the crystal.", "The search can miss a real ferroelectric, as in our tests it did NaNO₂, which reverses by turning its groups.", "The remaining notes are on the crystal's structure and ground state.", "In our tests on oxides, the gap in r²SCAN with a U missed measured ones by 0.5 eV on average, and was about as often too wide as too narrow.", "r²SCAN+U can choose the wrong magnetic order, or give one to a crystal that really has none."], "caution": "Some of these results are doubtful; see the notes after them.", "values": {"spontaneous_polarisation_μC_per_cm2": null, "switching_barrier_upper_bound_meV_per_atom": null, "polar_well_depth_upper_bound_meV_per_atom": null, "ideal_switching_field_upper_bound_MV_per_cm": null}, "structure": {"cell": {"a": 4.719, "b": 5.658, "c": 9.702, "beta": 90.85}, "sites": [["Co", "1a", -0.0061, 0, 0.0096], ["Cr", "1a", 0.3906, 0, 0.5087], ["Cr", "1b", 0.4971, 0.5, 0.0473], ["Cr", "1b", 0.8923, 0.5, 0.5474], ["P", "1a", 0.5558, 0, 0.1893], ["P", "1a", 0.8364, 0, 0.6895], ["P", "1b", 0.0633, 0.5, 0.867], ["P", "1b", 0.3252, 0.5, 0.3648], ["O", "1a", 0.1508, 0, 0.6661], ["O", "1a", 0.2367, 0, 0.1616], ["O", "1a", 0.614, 0, 0.3426], ["O", "1a", 0.7806, 0, 0.8433], ["O", "1b", 0.1216, 0.5, 0.7139], ["O", "1b", 0.2583, 0.5, 0.2126], ["O", "1b", 0.6413, 0.5, 0.3902], ["O", "1b", 0.7482, 0.5, 0.8918], ["O", "2c", 0.2208, 0.2907, 0.9418], ["O", "2c", 0.1739, 0.2899, 0.4426], ["O", "2c", 0.7025, 0.2123, 0.1157], ["O", "2c", 0.6794, 0.2098, 0.6137]], "relaxed_in": "r²SCAN+U (U = 2.3 eV on Co and 1 eV on Cr)", "starting_structure": "a calculated one from the Materials Project"}, "ground_state": {"method": "r²SCAN+U", "program": "dft", "energy_above_hull_meV_per_atom": 34, "magnetic_order": "ferrimagnetic", "kind_of_order_is_decided_in_this_method": false}, "notes_on_the_results": {"notes": ["This run failed a check, so its figures are only in these notes, as calculated, and aren't given as values. The non-polar structure that was found is so distant that, without a firm path to it, it says little of the polar well.", "No polarisation or barrier is given. The reference is a non-polar structure halfway to the reversed crystal, but its moments aren't the crystal's. Each atom is taken straight to a nearby place of its kind in the reversed copy, so routes on which a group turns far, and most on which layers slide, aren't tried.", "Relaxed with its symmetry held, the reference has space group P-1, and came out 120 meV per atom above the crystal.", "With its own axes and origin, it has a = 4.819 Å, b = 6.035 Å, c = 9.495 Å, alpha = 87.94°, beta = 76.68° and gamma = 83.46°, with Co at 1a (0, 0, 0), Cr at 1e (0.5, 0.5, 0), Cr at 2i (0.4463, 0.7516, 0.4829), P at 2i (0.1531, 0.2841, 0.8176), P at 2i (0.2265, 0.2745, 0.3247), O at 2i (0.0869, 0.7529, 0.6223), O at 2i (0.1644, 0.7533, 0.0943), O at 2i (0.1778, 0.2757, 0.6573), O at 2i (0.2514, 0.487, 0.8695), O at 2i (0.2965, 0.3053, 0.1614), O at 2i (0.3125, 0.0724, 0.8745), O at 2i (0.3501, 0.461, 0.3994) and O at 2i (0.3935, 0.0689, 0.3899).", "The search found only far references, which take a large shear, or a shift of over 1.2 Å for some atom or 0.56 Å as a root mean square. A real crystal may well not switch by so long a route.", "With a U this crystal's electrons have several states, which weren't searched again in the reference. That could therefore lie lower, so its energy, the well's depth and the field aren't given as values. Where a reference slides back into the crystal, it is relaxed again from a symmetric filling of the orbitals, which can leave it tens of meV per atom too high."]}, "run_times": {"this_property": ["The learned potential PET-OMat, screening of polarisation-switching paths (24 atoms, 2 paths): 37 s on 4 vCPUs (AMD EPYC).", "r²SCAN+U relaxation, 2 runs (24 atoms, spin-polarised): 2.8 min (84 k-points, 2 steps) and 3.5 min (72 k-points, 15 steps) on 16 vCPUs (Intel Xeon).", "r²SCAN+U single point (24 atoms, 160 k-points, spin-polarised): 40 s on 16 vCPUs (AMD EPYC).", "r²SCAN+U single point with band energies, 3 runs (24 atoms, 160 k-points, spin-polarised): from 53 s (bands at 15 k-points) to 2.9 min (bands at 154 k-points) on 16 vCPUs, summing to 5.6 min.", "Together these used 3.4 vCPU-hours."]}}